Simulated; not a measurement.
{"formula": "NdSbTe", "space_group": "P4/nmm", "property": "optical response and colour of a metal", "method": {"name": "r²SCAN+rVV10", "program": "our DFT code", "known_error": "In our tests on 21 metals, its reflectance near 633 nm missed the measured one by 4 percentage points in the median, but by 19 to 28 in copper, TiN and AuAl₂, and in an earlier test by 38 in VN."}, "notes": ["The spectrum is that of independent particles, without local fields or spin–orbit coupling. The free electrons' damping isn't calculated, but taken as 0.1 eV. The transitions between bands are smeared by 0.1 eV, and their lifetimes, which would smooth peaks and dips, are left out.", "A reflectance is a flat surface's at normal incidence, and the colour is that of its mirror reflection in daylight. They and ε are means over polarisations. The film is free-standing and has that mean ε, and the sunlight is AM1.5G. The sphere is far smaller than the wavelength, and a value for a range is a mean over photon energy. The dip is the lowest clear local minimum from 390 to 750 nm, and its place is only rough.", "The 4f electrons of Nd are held in the core, so every transition from or to them is missing.", "The lowest plasmon is taken as the first energy at which ε₁ rises through zero with an ε₂ under 2, or under 5 if that zero is sharp. The strongest peak of energy loss can lie far higher. Over 8 eV ε₁ often grazes zero, so the plasmon can be many eV wide, and another zero could have counted. Its energy hasn't been tested against measurement.", "The remaining notes are on the crystal's structure and ground state.", "Nd is calculated as trivalent, with its 4f electrons held in the core, so their moment and levels are left out. Its PAW file is pslibrary's, regenerated with an added f projector that was set by agreement with VASP.", "The ground state's values with spin–orbit coupling are our DFT code's without it, plus the changes that VASP finds in r²SCAN, since our DFT code can't add it with our PAW files that hold 4f electrons in the core."], "structure": {"origin_choice": 2, "cell": {"a": 4.32, "c": 9.549}, "sites": [["Nd", "2c", 0.25, 0.25, 0.2757], ["Sb", "2a", 0.75, 0.25, 0], ["Te", "2c", 0.25, 0.25, 0.6234]], "relaxed_in": "r²SCAN+rVV10", "starting_structure": "a calculated one from the Materials Project"}, "values": {"unscreened_plasma_energy_of_free_electrons_eV": 4.2, "least_unscreened_plasma_energy_over_polarisations_eV": 1.1, "polarisation_of_plasmon_and_onset": "across c", "lowest_plasmon_eV": 15.73, "interband_onset_eV": null, "reflectance_percent": {"450 nm": 40, "550 nm": 28, "633 nm": 35, "650 nm": 37}, "permittivity_at_633_nm": {"ε1": 3.7, "ε2": 5.9}, "dip_in_reflectance": {"wavelength_nm": 570, "reflectance_percent": 28}, "interband_ε2": {"0.5 eV": 7.1, "0.75 eV": 8.9, "1 eV": 11, "1.25 eV": 15, "1.5 eV": 7.8, "2 eV": 5.5, "3 eV": 11, "5 eV": 13}, "colour_CIELAB": {"L*": 62, "a*": 6, "b*": -12, "C*": 13}, "sunlight_absorbed_by_an_opaque_piece_percent": 52, "daylight_through_a_10_nm_film_percent": 53, "width_of_hyperbolic_range_eV": 0.43, "absorption_of_a_small_sphere_in_water_um2_per_um3": {"400 to 700 nm": 14, "700 to 1350 nm": 7.8}, "mean_interband_ε2_from_800_to_2500_nm": 10}, "ground_state": {"method": "r²SCAN+rVV10", "program": "our DFT code", "energy_above_hull_meV_per_atom": 0, "magnetic_order_without_4f_moments": "none"}, "notes_on_the_results": {"notes": ["The free electrons' plasma energy is 4.20 eV (5.1 across c and 1.1 along c). The plasmon is given for light polarised across c, where the crystal conducts best. That polarisation's ε₁ first rises through zero at 1.99 eV, but with an ε₂ of 5.5 that is too damped to count as a plasmon. The lowest zero that is sharp, or has little loss, is the plasmon at 15.73 eV.", "Up to 8 eV, the mean ε₂ of the transitions between bands has local peaks of 15 at 1.2 eV and 14 at 4.8 eV. For light polarised across c, the ε₂ of the transitions between bands is already over 1 at 0.3 eV, the lowest energy that is looked at, so no onset is given. A clear window, in which it stays under 1 just above the plasmon, is looked for only where the plasmon lies under 5 eV.", "At 633 nm, by axis, ε is −0.48 + 5.7i across c and 12 + 6.2i along c.", "Between 0.5 and 5 eV, a small sphere of it in water absorbs with its most prominent peak at 1.81 eV, where its cross-section for each volume is 22 μm² per μm³ and ε is −2.7 + 6.0i for the polarisation that absorbs most. By 5 eV that cross-section has risen further, to 38. The sphere's plasmon needs ε₁ near −3.5 and a small ε₂.", "From 0.52 eV to 0.95 eV the crystal is hyperbolic: ε₁ is negative for one polarisation and positive for another, and in both larger in size than ε₂. The loss matters least at 0.64 eV, where ε is −58 + 22i across c and 9.0 + 3.4i along c. Its lower end is set by the positive ε₁, and just beyond it ε is 6.0 + 6.3i along c. Its upper end is set by the negative ε₁, and just beyond it ε is −15 + 16i across c. The next widest such range is from 1.36 to 1.61 eV."]}, "run_times": {"this_property": ["Our DFT code, r²SCAN+rVV10 single point with independent-particle optics (6 atoms, 192 k-points, 59 empty bands): 9.5 min on 4 vCPUs (AMD EPYC)."]}}